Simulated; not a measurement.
{"formula": "Mg3WO6", "space_group": "R-3", "property": "point defect", "of": {"defect": "Mg vacancy"}, "method": {"name": "r²SCAN supercell at one k-point, searched from several starting structures in PBEsol, corrected for its size, and set against HSE06's band edges", "program": "VASP 6.6.1, with our DFT code for the band edges and the permittivity, and pydefect 0.10.1 for the correction", "known_error": "This sort of defect wasn't checked systematically, but donors' levels deeper than 0.1 eV were 0.4 eV from measured ones on average, and anion vacancies' 0.6 eV, and localised holes were up to 0.8 eV too deep; formation energies were 0.5 eV off for Schottky and Frenkel pairs, nearly all in halides, and a like calculation of neutral oxygen vacancies was 0.8 eV off."}, "notes": ["Charges from +4 to −2 were calculated, in a supercell of 80 atoms whose images lie 10.2 Å apart. There, at one mean-value k-point, away from Γ, VASP relaxed 58 defect structures with PBEsol, and then, with r²SCAN, the best at each charge that the defect held. A relaxation stops, often at its first step in the second functional, once it is predicted to gain under 4 meV more in the first or 8 meV in the second, and that gain is counted. One that runs out of steps may have up to 50 meV left. The size correction (after Kumagai and Oba) uses a static permittivity of 15 to 22 by axis.", "At a charge of 0 or above, the vacancy's holes can bond the anions around it in many ways. So further starting structures brought those anions together, or moved one towards the empty site. The most promising new structures, if any, were also relaxed in r²SCAN, and count where it finds them clearly lower. A still lower one isn't ruled out.", "The remaining notes are on the crystal's structure and ground state.", "In a wide-gap oxide of Ti, V, Nb, Ta, Mo or W, the gap in r²SCAN is typically 0 to 15% below the measured edge of absorption, by our tests.", "With spin–orbit coupling a gap in r²SCAN is usually too narrow, so it needn't be nearer the real one than the gap without."], "caution": "Some of these results are doubtful; see the notes after them.", "values": {"host_band_gap_eV": 4.81, "stable_charges": null, "transition_levels": [{"charges": "+3/+2", "above_valence_band_eV": null, "below_conduction_band_eV": null}, {"charges": "+2/+1", "above_valence_band_eV": null, "below_conduction_band_eV": null}, {"charges": "+1/0", "above_valence_band_eV": null, "below_conduction_band_eV": null}, {"charges": "0/-1", "above_valence_band_eV": null, "below_conduction_band_eV": null}, {"charges": "-1/-2", "above_valence_band_eV": 2.03, "below_conduction_band_eV": 2.78, "kind": "hole localised at the defect"}], "formation_energy_with_fermi_level_at_valence_band_top_eV": {"+3": null, "+2": null, "+1": null, "0": null, "-1": 4.76, "-2": 6.79}, "formation_energy_with_fermi_level_in_mid_gap_eV": 1.98, "growth_for_these_energies": {"favours_the_defect": "most", "chemical_potentials_from_elements_at_0_K_eV": {"Mg": -4.85}, "in_equilibrium_with": ["the phases into which the crystal would decompose, in its place", "O₂ gas at 1000 K and 1 bar", "solid MgO from the Materials Project"]}, "opposite_growth": {"chemical_potentials_from_elements_at_0_K_eV": {"Mg": -2.62}, "in_equilibrium_with": ["the phases into which the crystal would decompose, in its place", "elemental W", "solid MgO from the Materials Project", "solid MgWO₄ from the Materials Project"], "adds_to_formation_energy_eV": 2.23}, "unpaired_electrons": {"+3": 1, "+2": 0, "+1": 1, "0": 0, "-1": 1, "-2": 0}, "capture_of_a_carrier": {"charge_before": -1, "captures": "electron", "zero_phonon_line_eV": 2.77, "relaxation_energy_eV": 1.54, "mean_phonon_energy_meV": 56, "huang_rhys_factor": 27.6, "classical_barrier_to_nonradiative_capture_eV": 0.25, "emission_peak_if_radiative_eV": 1.24, "emission_width_at_300_K_eV": 0.78}}, "structure": {"cell": {"a": 8.619, "c": 10.155}, "sites": [["Mg", "18f", 0.0423, 0.2698, 0.2075], ["W", "3a", 0, 0, 0], ["W", "3b", 0, 0, 0.5], ["O", "18f", 0.0211, 0.1862, 0.8859], ["O", "18f", 0.0248, 0.1979, 0.3974]], "relaxed_in": "r²SCAN", "starting_structure": "a calculated one from the Alexandria database"}, "ground_state": {"method": "r²SCAN", "program": "our DFT code", "energy_above_hull_meV_per_atom": 33, "magnetic_order": "none"}, "notes_on_the_results": {"notes": ["Aligned by the mean electrostatic potential, HSE06's valence-band top lies 0.76 eV below r²SCAN's, and its conduction-band bottom 0.40 eV above r²SCAN's, whose gap is 3.65 eV with the supercell's settings. These values leave out spin–orbit coupling, which narrows the ground state's gap by 0.10 eV. Unless it is said below, a deep level stays put while those edges move, so its depth changes by that edge's shift.", "At the level (−1/−2) the hole is localised on a single O (one with 3 Mg and 1 W neighbours). Its energy is taken from the orbital that it empties, in the distorted cell with that orbital filled, since r²SCAN would spread it out, and moves with the valence-band top from r²SCAN to HSE06.", "At a charge of −2, its 6 nearest O (at first 2.01 to 2.22 Å away) move about 0.15 Å outwards. At a charge of +1, with one unpaired electron and 91% of the atoms' spin on two O, one O atom nearby moves 1.3 Å, and then has 1 O at 1.33 Å. At a charge of +2, one O atom nearby moves 1.8 Å, into the empty site, and then has 2 O at 1.46 to 1.49 Å. At a charge of +3, with one unpaired electron and 88% of the atoms' spin on three O, one O atom nearby moves 1.9 Å, into the empty site, and then has 2 O at 1.36 Å. At a charge of −1 the defect has the localised hole. 66% of its orbital is on one O, with 19% on another O nearby. The first O's 3 bonds to Mg, of 1.98 to 2.12 Å, lengthen by between 0.04 and 0.27 Å, and its bond to W, of 1.99 Å, lengthens by 0.14 Å. The O moves 0.19 Å relative to those neighbours.", "These energies put the crystal 33 meV per atom above its competing phases of other formulas, so it is taken as level with them, which narrows the chemical potentials' range or fixes them.", "At a charge of −1 the defect can capture an electron from the conduction-band bottom, which frees 2.77 eV. The atoms then move, by 2.8 amu^½ Å in mass-weighted distance, and give 1.54 eV to phonons, so the emission peaks at 1.24 eV. Of that relaxation, 0.46 eV is the correction for the cell's size, mostly for the ions' polarisation beyond it. The motion and its forces are only those within the cell. By the forces that set off that motion, the phonons' mean energy is 56 meV, and so the Huang–Rhys factor is 28. That makes the band 0.69 eV wide at half its height in the cold, and 0.78 eV at 300 K. The two states' parabolas cross 0.25 eV up, which is the classical barrier to capture without light. Any error in HSE06's gap passes into these energies. Stiff modes rule the phonons' mean energy, so the Huang–Rhys factor is a lower bound. The electron is taken from its band's edge, though by this method it first traps itself in this crystal, by 0.83 eV, which would lower the zero-phonon line by as much. In our tests in GaN, this method's emission peaks were 0.15 to 0.9 eV too low.", "Where this defect's charge is +4, +3, +2 or +1, an atom has left its site, or a carrier lies some way off, so the defect has no clear centre. The size correction's point charge is then put at whichever of several places, among the defect's parts, makes the correction largest. One point charge describes so extended a defect only roughly, so those energies and their levels are less sure.", "The closed shell at a charge of 0 came out unstable beside a stable open one, from whose structure it wasn't started. So a lower form or spin of it may have been missed, and its energy and levels aren't settled. With the Fermi level at the valence-band top, W on Mg's site and a distant vacancy of W together may cost less, so there this vacancy may turn into such a pair. By this method a hole also traps itself in the perfect crystal, by 1.02 eV, so no more than the rest of its depth binds it to the defect.", "These numbers aren't settled, and are only for information. The charges that came out stable are +3, +2, +1, −1 and −2. With the Fermi level at the valence-band top, the formation energy came out at 4.22 eV at a charge of 0.", "O₂ is taken as no richer than at 1000 K and 1 bar, and all else is at 0 K. With the Fermi level less than 1.41 eV below the conduction-band bottom its energy is below zero, so it would form until it had pushed the Fermi level back.", "By this method, the last hole at a charge of +3 and +2 is bound hardly more deeply, if at all, than one that traps itself in the perfect crystal, which gains 1.02 eV with its self-interaction avoided. So it may belong or pass to the host, and those charges may not be stable. The charge +2 is stable by only 0.09 eV, which is within this method's error, so it may not be stable at all. Its structure at a charge of 0 isn't described here, and may differ by bonds that are broken or made. Only the nearest neighbours are listed, so longer bonds may be left out. In such a compound of W, HSE06's gap may be too wide as well as too narrow, and the levels' depths err with it. The edges' error also passes into the formation energies of charged states, and of those with a shallow or localised carrier.", "At one or more charges, the potentials at the distant atoms, on which the correction for the supercell's size is aligned, disagree among themselves. So that correction is unusually uncertain there, and the values that it's likeliest to spoil aren't given."]}, "run_times": {"this_property": ["Our DFT code, r²SCAN single point (20 atoms, 54 k-points): 12 s on 4 vCPUs (AMD EPYC).", "Our DFT code, HSE06 single point with band energies (20 atoms, 3×3×3 k-mesh, bands at 5 k-points): 60 s on 16 vCPUs (AMD EPYC).", "Our DFT code, r²SCAN single point with band energies (20 atoms, 108 k-points, bands at 4 k-points): 12 s on 4 vCPUs (AMD EPYC).", "Our DFT code, r²SCAN DFPT Γ-point phonons, permittivity and Born charges with their ground state (20 atoms, 54 k-points, further k-points of its own for the field's response): 34 s on 16 vCPUs (AMD EPYC).", "pydefect, finite-size charge corrections, 59 runs: 2 to 3 s each on 4 vCPUs, summing to 2.3 min.", "Its runs, timed or not, include those on the perfect crystal, and any on an element, but not those behind its hull of competing phases."]}}